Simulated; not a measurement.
{"formula": "CaHf(BO3)2", "space_group": "R-3", "property": "Seebeck coefficient against doping and temperature", "of": {"carriers": "holes"}, "method": {"name": "Boltzmann equation at a constant relaxation time, on HSE06's bands with spin–orbit coupling, as our own script fitted them to its levels and r²SCAN's", "program": "The DFT code and BoltzTraP2 26.3.1", "known_error": "In our only tests with gaps over 1 eV in r²SCAN, on three oxides and TiCoSb, whose gaps reach 2.2 eV, it fell short of all 14 measured coefficients, typically by a third."}, "notes": ["BoltzTraP2 interpolated the bands from 147 k-points that symmetry leaves distinct, and misses further points near the edges by about 1 meV.", "Each mass is that of one parabolic band with as many holes and the same conductivity or Seebeck coefficient.", "The values without an axis are for grains of all orientations side by side.", "While one sign of carrier conducts, the coefficient depends on how the relaxation time changes with energy, and not on its length. The second set of values has scattering in proportion to the density of states, which in doped crystals missed measurements by more, nearly always falling short, and sometimes had the wrong sign.", "Doping only moves the Fermi level in the static crystal's bands, which is crude at 10²¹ per cm³. Phonon drag and polarons are left out, and whether the crystal can be so doped or so heated isn't calculated.", "The remaining notes are on the crystal's structure and ground state.", "The gap in r²SCAN is typically 20 to 30% too narrow, by our tests."], "caution": "Some of these results are doubtful; see the notes after them.", "values": {"net_doping_per_cm3": [1e+18, 1e+19, 1e+20, 1e+21], "seebeck_coefficient_microvolt_per_K": {"300 K": [699, 501, 307, 139], "600 K": [790, 592, 394, 202], "900 K": [831, 633, 434, 238]}, "seebeck_coefficient_with_scattering_by_density_of_states_microvolt_per_K": {"300 K": [621, 423, 229, 67], "600 K": [726, 528, 331, 147], "900 K": [784, 585, 388, 196]}, "seebeck_coefficient_by_axis_microvolt_per_K": {"a": {"300 K": [704, 507, 312, 144], "600 K": [794, 596, 398, 205], "900 K": [832, 634, 435, 238]}, "c": {"300 K": [662, 464, 268, 90], "600 K": [751, 552, 355, 166], "900 K": [820, 622, 424, 235]}}, "conductivity_over_relaxation_time_1e18_per_ohm_m_s": {"300 K": [0.013, 0.13, 1.2, 11], "600 K": [0.0088, 0.088, 0.87, 8.0], "900 K": [0.0066, 0.066, 0.66, 6.2]}, "conductivity_over_relaxation_time_by_axis_1e18_per_ohm_m_s": {"a": {"300 K": [0.017, 0.17, 1.6, 14], "600 K": [0.012, 0.12, 1.2, 11], "900 K": [0.0091, 0.091, 0.91, 8.5]}, "c": {"300 K": [0.005, 0.049, 0.47, 3.2], "600 K": [0.0025, 0.024, 0.24, 1.9], "900 K": [0.0016, 0.016, 0.16, 1.4]}}, "fermi_level_below_the_valence_band_top_eV": {"300 K": [-0.14, -0.09, -0.02, 0.06], "600 K": [-0.36, -0.24, -0.12, 0.01], "900 K": [-0.6, -0.42, -0.24, -0.05]}, "conductivity_mass_in_electron_masses": {"300 K": [2.2, 2.2, 2.3, 2.6], "600 K": [3.2, 3.2, 3.2, 3.5], "900 K": [4.3, 4.3, 4.3, 4.6]}, "seebeck_mass_in_electron_masses": {"300 K": [4.9, 4.9, 5.0, 5.5], "600 K": [5.0, 5.0, 5.0, 4.9], "900 K": [4.5, 4.6, 4.5, 4.4]}, "highest_power_factor_over_relaxation_time_1e10_W_per_m_K2_s": {"300 K": 21, "600 K": 33, "900 K": 35}, "doping_at_that_power_factor_per_cm3": {"300 K": 1e+21, "600 K": 1e+21, "900 K": 1e+21}, "seebeck_coefficient_at_that_power_factor_microvolt_per_K": {"300 K": 141, "600 K": 202, "900 K": 238}, "gap_of_these_bands_eV": 6.97}, "structure": {"cell": {"a": 4.924, "c": 16.055}, "sites": [["Ca", "3a", 0, 0, 0], ["Hf", "3b", 0, 0, 0.5], ["B", "6c", 0, 0, 0.243], ["O", "18f", 0.0381, 0.4064, 0.9102]], "relaxed_in": "r²SCAN", "starting_structure": "a calculated one, made by putting other elements into a structure from the Materials Project or the Crystallography Open Database and relaxing it with the learned potential PET-OMat"}, "ground_state": {"method": "r²SCAN", "program": "dft", "energy_above_hull_meV_per_atom": 0, "magnetic_order": "none"}, "notes_on_the_results": {"notes": ["The bands are r²SCAN's, corrected by a fit to HSE06's own levels at 48 k-points. Near the edges the fit misses a point that is left out of it by about 2 meV, on average.", "The bands have a gap of 6.97 eV, against a gap of 5.69 eV in r²SCAN with spin–orbit coupling.", "Within 0.3 eV of their top, the valence bands have maxima at the zone-boundary point k = (0, 0.5, 1) (3 valleys), at a point near k = (0.68, −0.41, 0.24) (6 valleys, 0.26 eV lower) and at Γ (one valley, 0.29 eV lower). Here k is in the reciprocal axes of the conventional cell. Valleys with a barrier of under 15 meV between them count as one.", "The highest power factor is sought among the dopings of 10¹⁷ to 10²¹ per cm³ that give the coefficient the carriers' own sign, and leave the Fermi level within 0.5 eV of the gap. At 600 and 900 K it is still rising at one of those limits."]}, "run_times": {"this_property": ["r²SCAN+SOC single point with band energies, 4 runs (10 atoms, 98 k-points): from 7 s (bands at 10 k-points) to 17 s (bands at 74 k-points) on 16 vCPUs (AMD EPYC), summing to 43 s.", "Gaussian-process model of a hybrid's correction to the bands, 3 runs: 1 s each on 4 vCPUs (Intel Xeon), summing to 3 s.", "HSE06+SOC single point with band energies, 2 runs (10 atoms, 50 k-points, light settings): 60 s (bands at 17 k-points) and 80 s (bands at 21 k-points) on 16 vCPUs (AMD EPYC).", "BoltzTraP2, band interpolation and Boltzmann transport (10 atoms, 12 bands, 147 irreducible k-points): 8 s on 4 vCPUs (Intel Xeon).", "BoltzTraP2, band interpolation and search for valleys (10 atoms, 12 bands, 147 irreducible k-points): 2 s on 4 vCPUs (Intel Xeon).", "Together these used 50 vCPU-minutes."]}}